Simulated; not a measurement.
{"formula": "CsRbFe2Cl8", "space_group": "C2/m", "property": "effective masses", "method": {"name": "r²SCAN+U+rVV10 without spin–orbit coupling or phonons, as the bare bands' conductivity masses, averaged over each edge's carriers at 300 K", "program": "The DFT code and BoltzTraP2 26.3.1"}, "notes": ["A carrier's mass is the harmonic mean over directions.", "The distance to the next band is the least at one k-point, among the states within 0.1 eV of the edge.", "The masses are averaged over magnetic domains.", "The moments are held in their order, which a real crystal may have lost at 300 K. Another order, even of nearly the same energy, can halve or double a heavy mass.", "Values are capped at 50 mₑ. A heavier mass is only rough, and the interpolation's noise can make it far too light.", "These masses can depend strongly on the U, and with the same U two codes differed by a quarter in one of our tests. Real carriers in such a crystal may hop as small polarons, which are left out.", "The remaining notes are on the crystal's structure and ground state.", "In our tests on five chlorides and bromides, the gap in r²SCAN with a U was up to 1.5 eV too narrow.", "r²SCAN+U+rVV10 can choose the wrong magnetic order, or give one to a crystal that really has none."], "caution": "Some of these results are doubtful; see the notes after them.", "values": {"electron_mass_mₑ": 42, "electron_masses_by_direction_mₑ": {"along a": 30, "along c": 48, "along b": "over 50"}, "electron_density_of_states_mass_mₑ": 16, "effective_density_of_conduction_states_at_300_K_per_cm3": 1.7e+21, "distance_to_the_next_conduction_band_of_its_spin_eV": 0.0, "hole_mass_mₑ": 3.6, "hole_masses_by_direction_mₑ": {"at 9° from the normal to the bc plane": 2.1, "along b": 4.2, "at 9° from c": 7.4}, "hole_density_of_states_mass_mₑ": 4.0, "effective_density_of_valence_states_at_300_K_per_cm3": 2e+20, "distance_to_the_next_valence_band_of_its_spin_eV": 0.03}, "structure": {"cell": {"a": 9.98, "b": 7.14, "c": 10.941, "beta": 92.08}, "sites": [["Cs", "2a", 0, 0, 0], ["Rb", "2c", 0, 0, 0.5], ["Fe", "4i", 0.4526, 0, 0.7416], ["Cl", "4i", 0.3328, 0, 0.5679], ["Cl", "4i", 0.3425, 0, 0.9135], ["Cl", "8j", 0.0851, 0.2521, 0.7433]], "relaxed_in": "r²SCAN+U+rVV10 (U = 2.5 eV on Fe)", "starting_structure": "a calculated one from the Alexandria database"}, "ground_state": {"method": "r²SCAN+U+rVV10", "program": "dft", "energy_above_hull_meV_per_atom": 33, "magnetic_order": "antiferromagnetic"}, "notes_on_the_results": {"notes": ["Electrons: 30.0 mₑ along a, 47.9 along c and 57 along b, with a harmonic mean of 41.8. Their density-of-states mass, with all bands and valleys, is 16.3 mₑ. At the edge's own wavevector, the next band of its spin lies 0.03 eV higher. Among the states within 0.1 eV of the edge, that vertical distance falls to zero.", "The magnetic cell is twice as large as the crystal's primitive cell. That folds the bands, so the next band can be the same one, brought from another wavevector.", "The remaining notes are on the crystal's structure and ground state.", "The crystal's relaxation moved far from the starting structure."], "on_the_method": {"known_error": "We have no test on magnets or on bands as narrow as its electrons' and holes', whose masses depend strongly on the functional and the U, and whose real carriers often hop as small polarons."}}, "run_times": {"this_property": ["r²SCAN+U+rVV10 single point with band energies, 5 runs (24 atoms, 64 k-points, spin-polarised): from 36 s (bands at 37 k-points) to 4.3 min (bands at 320 k-points) on 16 vCPUs, summing to 15 min.", "BoltzTraP2, band interpolation and Boltzmann transport (24 atoms, 40 bands, 549 irreducible k-points): 12 s on 4 vCPUs (AMD EPYC).", "Together these used 4.0 vCPU-hours."]}}